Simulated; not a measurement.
{"formula": "As2Se2S", "space_group": "C2/m", "property": "point defect", "of": {"defect": "Se on S's site"}, "method": {"name": "r²SCAN+rVV10 supercell at one k-point, searched from several starting structures in PBEsol, corrected for its size, and set against HSE06's band edges", "program": "VASP 6.6.1, with our DFT code for the band edges and the permittivity, and pydefect 0.10.1 for the correction", "known_error": "This sort of defect wasn't checked systematically, but donors' levels deeper than 0.1 eV were 0.4 eV from measured ones on average, and anion vacancies' 0.6 eV; formation energies were 0.5 eV off for Schottky and Frenkel pairs, nearly all in halides, and a like calculation of neutral oxygen vacancies was 0.8 eV off."}, "notes": ["Charges from +2 to −2 were calculated, in a supercell of 50 atoms whose images lie 9.5 Å apart. There, at one mean-value k-point, away from Γ, VASP relaxed 16 defect structures with PBEsol, and then, with r²SCAN+rVV10, the best at each charge that the defect held. A relaxation stops, often at its first step in the second functional, once it is predicted to gain under 4 meV more in the first or 8 meV in the second, and that gain is counted. One that runs out of steps may have up to 50 meV left. The size correction (after Kumagai and Oba) uses a static permittivity of 11 to 180 by axis.", "An electron that might trap itself beside it wasn't sought. Only the nearest neighbours are listed, so longer bonds may be left out."], "caution": "Some of these results are doubtful; see the notes after them.", "values": {"host_band_gap_eV": 1.11, "stable_charges": [0, -2], "transition_levels": [{"charges": "0/-2", "above_valence_band_eV": 0.85, "below_conduction_band_eV": 0.26}], "formation_energy_with_fermi_level_at_valence_band_top_eV": {"0": -0.05, "-1": 1.14, "-2": 1.65}, "formation_energy_with_fermi_level_in_mid_gap_eV": -0.05, "growth_for_these_energies": {"favours_the_defect": "most", "chemical_potentials_from_elements_at_0_K_eV": {"Se": 0.0, "S": -0.08}, "in_equilibrium_with": ["the phases into which the crystal would decompose, in its place", "solid As₂Se₃ from the Materials Project", "solid As₂SeS₂ from our own calculations"]}, "capture_of_a_carrier": {"charge_before": -1, "captures": "electron", "zero_phonon_line_eV": 0.61, "relaxation_energy_eV": 0.44, "mean_phonon_energy_meV": 19, "huang_rhys_factor": 23.3, "classical_barrier_to_nonradiative_capture_eV": 0.02, "emission_peak_if_radiative_eV": null, "emission_width_at_300_K_eV": null}}, "structure": {"cell": {"a": 13.73, "b": 3.672, "c": 9.455, "beta": 95.85}, "sites": [["As", "4i", 0.1076, 0, 0.4223], ["As", "4i", 0.2938, 0, 0.8689], ["Se", "4i", 0.2672, 0, 0.3302], ["Se", "4i", 0.4758, 0, 0.7204], ["S", "4i", 0.1431, 0, 0.9568]], "relaxed_in": "r²SCAN+rVV10", "starting_structure": "a calculated one, made by putting other elements into a structure from the Materials Project or the Crystallography Open Database and relaxing it with the learned potential PET-OMat"}, "ground_state": {"method": "r²SCAN+rVV10", "program": "our DFT code", "energy_above_hull_meV_per_atom": 36, "magnetic_order": "none"}, "notes_on_the_results": {"notes": ["Aligned by the mean electrostatic potential, HSE06's valence-band top lies 0.15 eV below r²SCAN+rVV10's, and its conduction-band bottom 0.18 eV above r²SCAN+rVV10's, whose gap is 0.77 eV with the supercell's settings. Unless it is said below, a deep level stays put while those edges move, so its depth changes by that edge's shift.", "The level (0/−2) takes more than one electron at once (negative U), and there the charge −1 lies 0.34 eV higher.", "At a charge of 0, it has 3 As at 2.45 to 2.66 Å, where S had 3 As at 2.31 to 2.56 Å. At a charge of −2, it has 3 As at 2.44 to 2.87 Å, where S had 3 As at 2.31 to 2.56 Å.", "These energies put the crystal 36 meV per atom above its competing phases of other formulas, so it is taken as level with them, which narrows the chemical potentials' range or fixes them.", "At a charge of −1 the defect can capture an electron from the conduction-band bottom, which frees 0.61 eV. The atoms then move, by 4.7 amu^½ Å in mass-weighted distance, and give 0.44 eV to phonons, so the emission peaks at 0.17 eV. Of that relaxation, 0.07 eV is the correction for the cell's size, mostly for the ions' polarisation beyond it. The motion and its forces are only those within the cell. By the forces that set off that motion, the phonons' mean energy is 19 meV, and so the Huang–Rhys factor is 23. That makes the band 0.21 eV wide at half its height in the cold, and 0.36 eV at 300 K. The two states' parabolas cross 0.02 eV up, which is the classical barrier to capture without light. Any error in HSE06's gap passes into these energies. This capture is at the level (−1/−2), 0.50 eV above the valence-band top and 0.61 eV below the conduction-band bottom. That isn't among the levels above, since the state at a charge of −1 misses being stable by 0.34 eV where it comes nearest. In that state, with one unpaired electron and 73% of the atoms' spin on two Se and two As, it has 3 As at 2.43 to 2.78 Å, where S had 3 As at 2.31 to 2.56 Å. Stiff modes rule the phonons' mean energy, so the Huang–Rhys factor is a lower bound. By these energies so much of what the capture frees goes to phonons that it would hardly give light, so its peak and width are only for information. In our tests in GaN, this method's emission peaks were 0.15 to 0.9 eV too low.", "That near the conduction-band bottom, and at so high a charge, (0/−2) may not lie in the gap at all, given the error of the correction for the cell's size.", "With the Fermi level less than 0.29 eV below the conduction-band bottom its energy is below zero, so it would form until it had pushed the Fermi level back. When neutral it costs about nothing, so it mixes freely with the host.", "The remaining notes are on the crystal's structure and ground state.", "Another structure of this formula, one from our own calculations in space group P1, whose strongest bonds, judged by their lengths, form layers, lies 34 meV per atom below the crystal.", "At its size, the gap in r²SCAN+rVV10 is typically 20 to 40% too narrow, by our tests, and can be under half the real one."]}, "run_times": {"this_property": ["Our DFT code, r²SCAN single point, 2 runs (10 atoms): 9 s (40 k-points) and 16 s (160 k-points) on 4 vCPUs (AMD EPYC).", "Our DFT code, r²SCAN single point with band energies (10 atoms, 108 k-points, bands at 159 k-points): 14 s on 16 vCPUs (AMD EPYC).", "Our DFT code, r²SCAN single point with band energies, 4 runs (10 atoms): from 14 s (108 k-points, bands at 20 k-points) to 19 s (96 k-points, bands at 4 k-points) on 4 vCPUs (AMD EPYC), summing to 66 s.", "Our DFT code, HSE06 single point with band energies (10 atoms, 81 k-points, bands at 10 k-points): 3.9 min on 16 vCPUs (AMD EPYC).", "Our DFT code, r²SCAN DFPT Γ-point phonons, permittivity and Born charges with their ground state (10 atoms, 108 k-points, 525-point k-mesh for the density and further k-points of its own for the field's response): 4.3 min on 16 vCPUs (AMD EPYC).", "Our DFT code, r²SCAN DFPT Γ-point phonons with their ground state (10 atoms, 432 k-points): 2.0 min on 16 vCPUs (AMD EPYC).", "pydefect, finite-size charge corrections, 17 runs: 2 to 4 s each on 4 vCPUs (AMD EPYC), summing to 57 s.", "Its runs, timed or not, include those on the perfect crystal, and any on an element, but not those behind its hull of competing phases."]}}